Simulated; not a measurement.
{"formula": "AgGaS2", "space_group": "I-42d", "property": "a first look at the phonon spectrum and its stability", "method": {"name": "harmonic phonons in a learned potential, starting from the crystal as relaxed in r²SCAN", "program": "the learned potential PET-OMat", "settings": {"potential": "PET-OMat"}, "run_in": "PET-OMat", "by_quantity": ["standard entropy: PET-OMat, harmonic, on a structure that the potential relaxed and DFT didn't, at 298 K", "heat capacity: PET-OMat, harmonic, at constant volume, on a structure that the potential relaxed and DFT didn't, at 298 K", "highest phonon at Γ without LO–TO splitting: PET-OMat, harmonic, on a structure that the potential relaxed and DFT didn't"], "in_general": "The potential, and not DFT, relaxes the crystal. Force constants come from moving each atom in a supercell. A potential has no electric fields or spins, so the LO–TO splitting is missing. In PET-MAD, 14 of 217 non-magnetic crystals known at room temperature have imaginary modes, and nine in ten of the stable ones' entropies lie within 8% of measured ones (CRC Handbook; Robie and Hemingway, 1995). The potential gives the forces, and no DFT is run. Our own scripts relax the crystal, and find the force constants and frequencies at the calculated wavevectors. phonopy interpolates, and the scripts sum over its modes."}, "notes": ["Dispersion: every mode's frequency in cm⁻¹ along three lines from Γ, in the reciprocal axes of the conventional cell, up to the wave that doubles the primitive cell. A point with * is interpolated."], "values": {"has_no_imaginary_phonon_by_a_learned_potential": true, "lowest_optical_phonon_at_Γ_(negative_if_imaginary)_by_a_learned_potential_in_cm⁻¹": 36, "highest_phonon_at_Γ_without_the_LO_shift_by_a_learned_potential_in_cm⁻¹": 333, "lowest_phonon_among_the_waves_that_double_the_cell_(negative_if_imaginary)_by_a_learned_potential_in_cm⁻¹": 35, "most_imaginary_phonon_(negative_or_0_if_there_is_none)_by_a_learned_potential_in_cm⁻¹": 0, "top_of_the_phonon_spectrum_by_a_learned_potential_in_cm⁻¹": 360, "mean_phonon_frequency_by_a_learned_potential_in_cm⁻¹": 183, "ratio_of_the_lowest_phonon_gap's_upper_edge_to_its_lower_(1_if_there_is_no_gap)_by_a_learned_potential": 1.05, "zero-point_energy_by_a_learned_potential_in_meV_per_atom": 34.0, "vibrational_entropy_at_298_K_by_a_learned_potential_in_J/(K·mol_of_atoms)": 35.5, "harmonic_heat_capacity_at_298_K_by_a_learned_potential_in_J/(K·mol_of_atoms)": 22.9}, "structure": {"cell": {"a": 5.758, "c": 10.384}, "sites": [["Ag", "4a", 0, 0, 0], ["Ga", "4b", 0, 0, 0.5], ["S", "8d", 0.2894, 0.25, 0.125]], "relaxed_in": "r²SCAN", "starting_structure": "a measured one from the Crystallography Open Database"}, "notes_on_the_results": {"notes": ["Harmonic phonons in the learned potential PET-OMat, which learned PBE, from moving each atom in a supercell at least 16 Å across. The potential itself relaxed the crystal, to 22.12 Å³ per atom, and every value here is for that structure, which DFT didn't relax. The potential has no electric fields, so a polar insulator's LO–TO splitting is missing, and the top of its spectrum may be too low.", "Stability: no mode is imaginary at the wavevectors that were calculated, and the interpolation finds none between them, though it can miss a weak instability to a uniform strain.", "At Γ the optical modes are at 36 (×2), 52, 58, 92 (×2), 151 (×2), 178, 196, 209 (×2), 232, 269, 296 (×2), 306, 328, 333 and 333 (×2) cm⁻¹. The whole spectrum's top is 360 cm⁻¹.", "On the zone's boundary, where a wave doubles the cell, the lowest mode at each point is 35 cm⁻¹ at q = (1/2, 0, 1/2), 36 cm⁻¹ at q = (1/2, 1/2, 0) and 38 cm⁻¹ at q = (0, 0, 1). The softest has 72% of its kinetic energy on Ag, 15% on S and 14% on Ga. Ag moves furthest. Here q is in the reciprocal axes of the conventional cell.", "Branches, with each element's share of their kinetic energy: 12 from 0 to 178 cm⁻¹ (47% Ag, 35% Ga, 17% S); 4 from 187 to 232 cm⁻¹ (88% S); 8 from 266 to 360 cm⁻¹ (80% S, 19% Ga). The widest gap between them spans 34 cm⁻¹. The lowest gap runs from 178 to 187 cm⁻¹, and the frequency of its upper edge is 1.05 times that of its lower edge.", "The mean frequency is 183 cm⁻¹. By element it is 66 for Ag, 169 for Ga and 248 for S. At 298 K the root-mean-square displacement along one axis, averaged over all directions, is 0.173 Å for Ag, 0.108 Å for Ga and 0.115 Å for S.", "The zero-point energy is 34.0 meV per atom, and the vibrational free energy, with it, is −26 meV per atom at 298 K, −166 at 600 K and −410 at 1000 K. At 298 K the entropy is 35.5 and the heat capacity at constant volume 22.9 J/(K·mol of atoms), which is 92% of 3R. These leave out anharmonicity, thermal expansion and any part of the electrons or spins.", "Along (ζ, 0, 0), ζ = 0: 0 (×3), 36 (×2), 52, 58, 92 (×2), 151 (×2), 178, 196, 209 (×2), 232, 269, 296 (×2), 306, 328, 333, 333 (×2); ζ = 1/4*: 26, 36, 38, 43, 52, 61, 65, 92, 93, 141, 150, 172, 194, 213, 214, 230, 267, 297, 307, 311, 328, 334, 336, 339; ζ = 1/2: 37, 40, 44, 54, 61, 69, 80, 92, 111, 132, 150, 162, 188, 214, 218, 226, 268, 293, 307, 321, 325, 334, 340, 346; ζ = 3/4*: 36, 43, 46, 51, 54, 58, 84, 89, 128, 133, 152, 157, 192, 209, 214, 224, 278, 289, 309, 316, 327, 329, 344, 347; ζ = 1: 38 (×2), 46 (×2), 53 (×2), 86 (×2), 131 (×2), 155 (×2), 206 (×2), 215 (×2), 288 (×2), 310 (×2), 327 (×2), 348 (×2).", "Along (ζ, ζ, 0), ζ = 0: as above; ζ = 1/8*: 17, 20, 37, 39, 47, 55, 61, 92, 93, 146, 150, 175, 196, 210, 213, 231, 268, 294, 307, 307, 331, 331, 335, 338; ζ = 1/4: 31, 35, 39, 40, 59, 66, 77, 93, 96, 138, 150, 168, 195, 212, 220, 226, 267, 291, 307, 318, 328, 332, 335, 351; ζ = 3/8*: 37, 38, 41, 42, 55, 58, 83, 90, 116, 134, 155, 164, 196, 211, 219, 222, 272, 287, 305, 317, 327, 331, 335, 352; ζ = 1/2: 36 (×2), 45 (×2), 49 (×2), 87 (×2), 128 (×2), 161 (×2), 202 (×2), 220 (×2), 280 (×2), 311 (×2), 328 (×2), 341 (×2).", "Along (0, 0, ζ), ζ = 0: as above; ζ = 1/4*: 18 (×2), 31, 38 (×2), 52, 61, 92 (×2), 151 (×2), 175, 204, 209 (×2), 231, 271, 297 (×2), 303, 332, 333 (×2), 341; ζ = 1/2: 31 (×2), 43 (×2), 44, 50, 77, 90 (×2), 152 (×2), 167, 208 (×2), 213, 225, 276, 299, 302 (×2), 331 (×2), 336, 356; ζ = 3/4*: 36 (×2), 45, 48, 50 (×2), 87 (×2), 103, 153, 154 (×2), 207 (×2), 215, 218, 282, 294, 308 (×2), 329 (×2), 339, 359; ζ = 1: 38 (×2), 46 (×2), 53 (×2), 86 (×2), 131 (×2), 155 (×2), 206 (×2), 215 (×2), 288 (×2), 310 (×2), 327 (×2), 348 (×2)."]}, "run_times": {"this_calculation": ["The learned potential PET-OMat, relaxation, and finite-displacement phonons in a supercell (256 atoms, 48 displacements): 52 s on 4 vCPUs (AMD EPYC).", "phonopy, phonon spectrum and thermal properties from given force constants (8 atoms): 2 s on 4 vCPUs (Intel Xeon).", "phonopy, phonon dispersion from given force constants (8 atoms): 1 s on 4 vCPUs (Intel Xeon).", "Together these used 3.7 vCPU-minutes."]}}